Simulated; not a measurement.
{"formula": "Cs2PbPdCl6", "space_group": "Fm-3m", "property": "a calculation that gave no result", "of": {"calculation": "a fit to the energies of spin orders", "settings": {"transition": "Néel"}}, "method": {"name": "a fit to the energies of spin orders, for the crystal as relaxed in r²SCAN+rVV10", "program": "The DFT code for the ground state"}, "notes": ["The remaining notes are on the crystal's structure and ground state.", "Without a U, the gap in r²SCAN+rVV10 of a compound with moments on an open d shell can be several times too narrow.", "r²SCAN+rVV10 can choose the wrong magnetic order, or give one to a crystal that really has none."], "structure": {"cell": {"a": 10.586}, "sites": [["Cs", "8c", 0.25, 0.25, 0.25], ["Pb", "4a", 0, 0, 0], ["Pd", "4b", 0.5, 0.5, 0.5], ["Cl", "24e", 0.2636, 0, 0]], "relaxed_in": "r²SCAN+rVV10", "starting_structure": "a calculated one from the Open Quantum Materials Database"}, "ground_state": {"method": "r²SCAN+rVV10", "program": "dft", "energy_above_hull_meV_per_atom": 24, "magnetic_order": "antiferromagnetic"}, "notes_on_the_results": {"notes": ["The script that sets up and analyses its runs stopped with an error, which tells nothing about the crystal or the program."]}, "run_times": {"this_calculation": ["r²SCAN+rVV10 single point, 8 runs (spin-polarised): from 8 s (20 atoms, 36 k-points) to 37 s (40 atoms, 16 k-points) on 16 vCPUs (Intel Xeon), summing to 2.6 min.", "UppASD, classical Heisenberg Monte Carlo temperature scan with the model's ground state, unfinished (2 spins and 12 couplings per cell, supercells of some thousands of spins): 32 s on 16 vCPUs (Intel Xeon).", "Together these used 50 vCPU-minutes."]}}